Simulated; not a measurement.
{"series": "Loss of NH2Me from MH3(NH2Me) as a neutral molecule, in the gas", "what_changes": "the central atom, M", "about": "These values are gathered from the members' own records, and the series may have further members that aren't given here. A pair of members is compared in the methods that have both. The methods disagree on it if two put it in opposite orders, each by more than any stated margin, and it's otherwise too close to tell if one is within that margin. Signs are counted likewise. A percentage is null where the mean size is within the margin. Agreement between methods doesn't show that they're right.", "quantities": [{"quantity": "the reaction's enthalpy at 298 K, in kJ/mol", "methods_and_checks": ["Single points, in Gaussian bases, on PBE0-D3(BJ) structures, with shared vibrational and spin–orbit terms. CCSD(T) is in a triple-zeta basis, with MP2's correction to quadruple zeta. A member may never have been made. The check that follows covers only the members that are marked as within it. On 25 measured binding enthalpies of neutral ligands (mostly CO on transition metals, and amines and ethers on group 13), ωB97M-V is off by a mean of 13 kJ/mol (12%), and misses the marks that were set beforehand."], "members": [{"member": "BH3(NH2Me)", "note": "It's within the check.", "ωB97M-V": 140.3, "PBE0-D3(BJ)": 152.7, "r²SCAN-D4": 149.5, "ωB97M(2)": 142.3, "CCSD(T)": 138.0}, {"member": "AlH3(NH2Me)", "note": "It's within the check.", "ωB97M-V": 127.3, "PBE0-D3(BJ)": 131.4, "r²SCAN-D4": 134.1, "ωB97M(2)": 127.8, "CCSD(T)": 128.3}, {"member": "GaH3(NH2Me)", "note": "It's within the check.", "ωB97M-V": 95.1, "PBE0-D3(BJ)": 98.5, "r²SCAN-D4": 103.5, "ωB97M(2)": 99.6, "CCSD(T)": 100.3}, {"member": "InH3(NH2Me)", "note": "It's within the check.", "ωB97M-V": 82.9, "PBE0-D3(BJ)": 82.8, "r²SCAN-D4": 87.0, "ωB97M(2)": 85.9, "CCSD(T)": 84.6}], "agreement": {"margin": 4.0, "all methods": {"on_each_member's_sign": {"agree": 4, "disagree": 0}, "on_each_pair's_order": {"agree": 6, "disagree": 0}}, "PBE0-D3(BJ) against ωB97M-V": {"on_each_member's_sign": {"agree": 4, "disagree": 0}, "on_each_pair's_order": {"agree": 6, "disagree": 0}, "mean_difference": 4.95, "mean_absolute_difference_as_percent_of_the_mean_size": 4.5, "mean_absolute_difference_in_changes_between_members_as_percent_of_their_mean_size": 18.7}, "r²SCAN-D4 against ωB97M-V": {"on_each_member's_sign": {"agree": 4, "disagree": 0}, "on_each_pair's_order": {"agree": 6, "disagree": 0}, "mean_difference": 7.12, "mean_absolute_difference_as_percent_of_the_mean_size": 6.4, "mean_absolute_difference_in_changes_between_members_as_percent_of_their_mean_size": 8.3}, "ωB97M(2) against ωB97M-V": {"on_each_member's_sign": {"agree": 4, "disagree": 0}, "on_each_pair's_order": {"agree": 6, "disagree": 0}, "mean_difference": 2.5, "mean_absolute_difference_as_percent_of_the_mean_size": 2.2, "mean_absolute_difference_in_changes_between_members_as_percent_of_their_mean_size": 6.4}, "CCSD(T) against ωB97M-V": {"on_each_member's_sign": {"agree": 4, "disagree": 0}, "on_each_pair's_order": {"agree": 6, "disagree": 0}, "mean_difference": 1.4, "mean_absolute_difference_as_percent_of_the_mean_size": 2.3, "mean_absolute_difference_in_changes_between_members_as_percent_of_their_mean_size": 11.4}}}, {"quantity": "the length of the bond that breaks, in Å", "methods_and_checks": ["Relaxed in PBE0-D3(BJ), in the DFT code. On 33 measured gas-phase bond lengths, PBE0-D3(BJ) is off by a mean of 0.009 Å (0.5%), and passes the marks that were set beforehand."], "members": [{"member": "BH3(NH2Me)", "PBE0-D3(BJ)": 1.624}, {"member": "AlH3(NH2Me)", "PBE0-D3(BJ)": 2.045}, {"member": "GaH3(NH2Me)", "PBE0-D3(BJ)": 2.131}, {"member": "InH3(NH2Me)", "PBE0-D3(BJ)": 2.373}]}]}